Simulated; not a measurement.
{"formula": "Cr4As3", "space_group": "Cm", "property": "plasma frequency and Fermi velocity", "method": {"name": "r²SCAN", "program": "The DFT code and BoltzTraP2 26.3.1", "known_error": "In our tests on 28 metals, its plasma frequencies missed the measured ones by 13% in the median and were mostly too high, most of all in the magnets Fe and FeSn, at 1.7 and 2.6 times the measured."}, "notes": ["BoltzTraP2 interpolated the bands from 388 irreducible k-points. The sums over the Fermi surface are at 300 K, without spin–orbit coupling. The plasma frequency is Drude's, unscreened. All electrons are taken to have one mean free path λ, which isn't calculated. Correlations that make electrons heavier are left out.", "These are the figures of the magnetic order that is given, and can change much with that order.", "The remaining notes are on the crystal's structure and ground state.", "r²SCAN puts the magnetic metals Cr, Fe and Co too low in energy beside many of their compounds, so one that has been made can seem unstable, most of all where that element is among its competing phases.", "r²SCAN can give a metal moments that are too large, or that the real one lacks, and can choose the wrong order.", "r²SCAN's large moments on Cr made several metals' volumes over 5% too large in our tests."], "caution": "The crystal's structure or ground state is in some doubt; see the notes after the results.", "values": {"plasma_frequency_eV": 1.29, "rms_fermi_velocity_1e5_m_per_s": 1.72, "resistivity_times_mean_free_path_1e-16_ohm_m2": 61.6, "lowest_plasma_frequency_eV": 0.81, "highest_plasma_frequency_eV": 1.9, "resistivity_times_mean_free_path_along_best_axis_1e-16_ohm_m2": 32.4, "resistivity_times_mean_free_path_along_worst_axis_1e-16_ohm_m2": 114}, "structure": {"cell": {"a": 13.219, "b": 3.666, "c": 9.671, "beta": 103.64}, "sites": [["Cr", "2a", 0, 0, 0], ["Cr", "2a", 0.0008, 0, 0.5097], ["Cr", "2a", 0.223, 0, 0.654], ["Cr", "2a", 0.3509, 0, 0.0442], ["Cr", "2a", 0.4364, 0, 0.7728], ["Cr", "2a", 0.5667, 0, 0.214], ["Cr", "2a", 0.6565, 0, 0.9545], ["Cr", "2a", 0.7757, 0, 0.3352], ["As", "2a", 0.0716, 0, 0.7779], ["As", "2a", 0.1889, 0, 0.1516], ["As", "2a", 0.3605, 0, 0.5064], ["As", "2a", 0.6364, 0, 0.4847], ["As", "2a", 0.8137, 0, 0.8389], ["As", "2a", 0.936, 0, 0.2311]], "relaxed_in": "r²SCAN", "starting_structure": "a measured one from the Crystallography Open Database"}, "ground_state": {"method": "r²SCAN", "program": "dft", "energy_above_hull_meV_per_atom": 40, "magnetic_order": "antiferromagnetic"}, "notes_on_the_results": {"notes": ["The plasma frequency is 1.90 eV along b, 0.85 at 15° from the normal to the ab plane and 0.81 at 15° from a, with a root mean square of 1.29. On their own k-mesh, these sums have 0.35 states per eV and atom at the Fermi level.", "The resistivity times λ is 32.4 × 10⁻¹⁶ Ω m² along b, 109 at 5° from c and 114 at 5° from the normal to the bc plane, with a harmonic mean of 61.6.", "The remaining notes are on the crystal's structure and ground state.", "Its volume ends 7% larger than in the measured structure from which it began, which is beyond the usual error.", "Against the structure on which the magnetic orders were first compared, the lowest one's relaxation strains the crystal by up to 3.5% and shifts atoms by up to 0.11 Å."]}, "run_times": {"this_property": ["r²SCAN single point with band energies, 6 runs (28 atoms, 216 k-points, spin-polarised): from 2.4 min (bands at 64 k-points) to 6.4 min (bands at 320 k-points) on 16 vCPUs (AMD EPYC), summing to 28 min.", "BoltzTraP2, band interpolation and Boltzmann transport, 3 runs (28 atoms, 20 bands): from 4 s (64 irreducible k-points) to 9 s (388 irreducible k-points) on 4 vCPUs (AMD EPYC), summing to 18 s.", "Together these used 7.6 vCPU-hours."]}}